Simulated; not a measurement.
{"formula": "K2LaCeTe4", "space_group": "P2/m", "property": "refractive index and optical absorption", "method": {"name": "r²SCAN+rVV10 by independent particles, moved to HSE06's gap, without excitons, local fields, phonons or spin–orbit coupling", "program": "dft", "known_error": "We have no test on magnets, and in our tests on 54 other crystals with direct gaps over 1.2 eV, it missed the refractive index measured below the gap by 3% on average."}, "notes": ["Spin–orbit coupling, which is left out, splits a partly filled f shell, and may change the gap and this spectrum markedly.", "The onsets share the error of HSE06's gap. We have no test on such magnets, and in our tests on 44 magnetic insulators of 3d metals HSE06 missed the measured gap by 0.7 eV on average.", "The remaining notes are on the crystal's structure and ground state.", "r²SCAN leaves the 4f electron of trivalent Ce at the Fermi level, which can make an insulator a metal. A partly filled 4f shell has several states in r²SCAN, and a calculation can end in one that is up to 0.1 eV per atom above the lowest.", "r²SCAN+rVV10 can choose the wrong magnetic order, or give one to a crystal that really has none."], "caution": "The crystal's structure or ground state is in some doubt; see the notes after the results.", "structure": {"cell": {"a": 8.081, "b": 4.666, "c": 8.51, "beta": 108.45}, "sites": [["K", "1a", 0, 0, 0], ["K", "1e", 0.5, 0.5, 0], ["La", "1f", 0, 0.5, 0.5], ["Ce", "1g", 0.5, 0, 0.5], ["Te", "2m", 0.2421, 0, 0.7202], ["Te", "2n", 0.2624, 0.5, 0.281]], "relaxed_in": "r²SCAN+rVV10", "starting_structure": "a calculated one from the Alexandria database"}, "values": {"refractive_index_at_long_wavelengths": 2.31, "electronic_permittivity": 5.32, "refractive_index_at_589_nm": 2.46, "refractive_index_at_589_nm_by_polarisation": {"perpendicular to the ab plane": 2.34, "along b": 2.52, "along a": 2.53}, "birefringence_at_long_wavelengths": 0.136, "birefringence_at_589_nm": 0.189, "abbe_number": null, "onset_of_direct_absorption_at_1_per_μm_eV": 3.22, "onset_above_band_gap_eV": 1.01, "onset_of_direct_absorption_at_10_per_μm_eV": 3.64, "direct_absorption_at_589_nm_per_μm": 0, "efficiency_of_an_ideal_solar_cell_0.5_μm_thick_by_direct_absorption_percent": 5.5}, "ground_state": {"method": "r²SCAN+rVV10", "program": "dft", "energy_above_hull_meV_per_atom": 0, "magnetic_order": "antiferromagnetic"}, "notes_on_the_results": {"notes": ["Every transition is moved up by 1.16 eV, which makes the least direct gap 2.22 eV, as in HSE06. That is also its band gap, to within 0.02 eV.", "The transition across r²SCAN+rVV10's least direct gap is forbidden or nearly so: its Kane energy 2|p|²/m is under 0.01 eV. The first transition at that point whose mean Kane energy is 1 eV or more lies 2.14 eV higher.", "Direct absorption that is under 1 per μm, but can still matter in a thick piece, begins at the least direct gap of 2.22 eV.", "Some polarisation reaches 1 per μm at 3.13 eV, and at 3.33 eV all of them do, a spread of 0.20 eV. The first polarisation lies along b and the last perpendicular to the ab plane, 90° apart.", "Up to 9 eV, the mean ε₂, smoothed by 0.1 eV, has peaks of 8.9 at 4.1 eV and 8.7 at 6.6 eV.", "The mean index rises by 0.1378 from 656 to 486 nm, for an Abbe number of 10.6, which doesn't count, since the crystal absorbs at or near those wavelengths.", "Sunlight (AM1.5G) offers 10.4 mA/cm² above the band gap of 2.21 eV, of which a film 500 nm thick on a mirror, with no reflection at its front, absorbs 3.2. With only the radiative loss of a perfect absorber with that gap, a film's efficiency would be 5.5%. That is as uncertain as the absorption near the edge.", "The shift exceeds the gap that it corrects, so the strength of the absorption near the edge is uncertain. Where that absorption is strong, the index is uncertain too, even at long wavelengths. In a magnet one shift for all transitions is crude, and those within an ion's own shell, which colour many such crystals, are missing. If p, d or f levels of Te form a band edge, spin–orbit coupling mixes them, which can brighten a weak or forbidden transition, though not one that parity forbids, and can shrink the spread between polarisations. r²SCAN+rVV10 misplaces the f levels of La and Ce, so the transitions from or to them are unreliable.", "The remaining notes are on the crystal's structure and ground state.", "Beside the open 4f shell of trivalent Ce, the gap in r²SCAN+rVV10 usually opens at the 4f levels, and one of this size was typically a third of HSE06's in our tests."]}, "run_times": {"this_property": ["HSE06 single point with band energies (16 atoms, 20 k-points, bands at 8 k-points, spin-polarised): 6.4 min on 32 vCPUs (AMD EPYC).", "r²SCAN+rVV10 single point with independent-particle optics, 2 runs (16 atoms, 64 k-points, spin-polarised): 2.5 min (1 k-point for the optics, 76 empty bands) and 26 min (150 empty bands, k·p interpolation between the k-points) on 16 vCPUs.", "Together these used 11 vCPU-hours."]}}